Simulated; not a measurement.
{"formula": "Sc4TeSe2", "space_group": "Cmcm", "property": "plasma frequency and Fermi velocity", "method": {"name": "r²SCAN", "program": "The DFT code and BoltzTraP2 26.3.1", "known_error": "In our tests on 28 metals, its plasma frequencies missed the measured ones by 13% in the median and were mostly too high, most of all in the magnets Fe and FeSn, at 1.7 and 2.6 times the measured."}, "notes": ["BoltzTraP2 interpolated the bands from 2134 irreducible k-points. The sums over the Fermi surface are at 300 K, without spin–orbit coupling. The plasma frequency is Drude's, unscreened. All electrons are taken to have one mean free path λ, which isn't calculated. Correlations that make electrons heavier are left out."], "values": {"plasma_frequency_eV": 2.19, "rms_fermi_velocity_1e5_m_per_s": 2.78, "resistivity_times_mean_free_path_1e-16_ohm_m2": 30.6, "lowest_plasma_frequency_eV": 2.0, "highest_plasma_frequency_eV": 2.33, "resistivity_times_mean_free_path_along_best_axis_1e-16_ohm_m2": 27.7, "resistivity_times_mean_free_path_along_worst_axis_1e-16_ohm_m2": 33.3}, "structure": {"cell": {"a": 3.825, "b": 12.649, "c": 12.859}, "sites": [["Sc", "4a", 0, 0, 0], ["Sc", "4c", 0, 0.4232, 0.25], ["Sc", "8f", 0, 0.2722, 0.6241], ["Te", "4c", 0, 0.0975, 0.25], ["Se", "8f", 0, 0.3627, 0.0583]], "relaxed_in": "r²SCAN", "starting_structure": "a calculated one from the Alexandria database"}, "ground_state": {"method": "r²SCAN", "program": "dft", "energy_above_hull_meV_per_atom": 73, "magnetic_order": "none"}, "notes_on_the_results": {"notes": ["The plasma frequency is 2.33 eV along a, 2.23 along b and 2.00 along c, with a root mean square of 2.19. On their own k-mesh, these sums have 0.53 states per eV and atom at the Fermi level.", "The resistivity times λ is 27.7 × 10⁻¹⁶ Ω m² along b, 31.1 along a and 33.3 along c, with a harmonic mean of 30.6."]}, "run_times": {"this_property": ["r²SCAN single point with band energies, 6 runs (14 atoms, 180 k-points): from 39 s (bands at 54 k-points) to 6.0 min (bands at 1,067 k-points) on 16 vCPUs (Intel Xeon), summing to 14 min.", "r²SCAN single point with band energies, 4 runs (14 atoms, 180 k-points): from 3 s (bands at 134 k-points) to 4 s (bands at 320 k-points) on one H100 GPU, summing to 14 s.", "BoltzTraP2, band interpolation and Boltzmann transport, 5 runs (14 atoms, 8 bands): from 3 s (54 irreducible k-points) to 26 s (2,134 irreducible k-points) on 4 vCPUs (AMD EPYC), summing to 42 s.", "Together these used 3.7 vCPU-hours and 14 s of an H100."]}}